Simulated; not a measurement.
{"formula": "KMnF3", "space_group": "Pnma", "property": "band gap", "method": {"name": "HSE06, without phonons or spin–orbit coupling", "program": "dft"}, "notes": ["Excitations within a partly filled d shell can absorb light far below this gap.", "Coordinates of k are in the reciprocal axes of the conventional cell.", "The remaining notes are on the crystal's structure and ground state.", "r²SCAN+U can choose the wrong magnetic order, or give one to a crystal that really has none."], "values": {"band_gap_eV": 5.22, "gap_type": "indirect", "valence_top_at": "zone-boundary point k = (0, 0.5, 0.5)", "conduction_bottom_at": "Γ", "least_direct_gap_eV": 5.32, "least_direct_gap_at": "Γ", "sizes_of_the_largest_moments_within_atomic_spheres_μB": {"Mn": 4.25}}, "measured": ["Measured: ordered moment 4.8 μB (for Mn, give or take 0.2, at 10 K, by neutron diffraction, on a powder).", "Measured: ordered moment 4.8 μB (for Mn, 10 K, neutron powder diffraction)."], "structure": {"cell": {"a": 5.898, "b": 8.363, "c": 5.916}, "sites": [["K", "4c", 0.0125, 0.25, 0.4984], ["Mn", "4a", 0, 0, 0], ["F", "4c", 0.4958, 0.25, 0.5393], ["F", "8d", 0.2271, 0.5201, 0.7272]], "relaxed_in": "r²SCAN+U (U = 1.7 eV on Mn)", "starting_structure": "a calculated one from the Materials Project"}, "ground_state": {"method": "r²SCAN+U", "program": "dft", "energy_above_hull_meV_per_atom": 0, "band_gap_eV": 4.17, "magnetic_order": "antiferromagnetic"}, "notes_on_the_results": {"notes": ["The remaining notes are on the crystal's structure and ground state.", "The crystal's relaxation began in space group P2_1/m with 20 atoms in the primitive cell, and ended within 0.03 Å of the higher symmetry of space group Pnma."], "on_the_method": {"known_error": "We have no test on such salts of divalent manganese, and in our tests on ten ionic halides without moments, to which it gave 4 to 6 eV, HSE06 was 1.1 to 2.6 eV narrower than the measured band gap."}}, "run_times": {"this_property": ["HSE06 single point with band energies (20 atoms, 24 k-points, bands at 5 k-points, spin-polarised): 65 s on 16 vCPUs (Intel Xeon)."]}}